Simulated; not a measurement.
{"formula": "Ba3Pd4Zn4", "space_group": "I-43m", "property": "Bader charges", "method": {"name": "r²SCAN, with Bader's analysis of the density", "program": "our DFT code", "known_error": "In our tests on over 100 crystals, our DFT code's and VASP's mean charges of an element differed by 0.01 e in the median, and by about 0.3 e at most, in perchlorates, where our DFT code's match a calculation with all the electrons."}, "notes": ["A Bader charge is not an oxidation state: in a salt it's usually smaller, and in an alloy it also counts how the atoms share the space.", "Our own script averages the atoms' charges, and gives any maximum of the density on a bond between two like atoms of a non-metal or metalloid to those atoms.", "Electrons between the atoms, as in an electride, count as an atom's unless the density has a maximum there."], "structure": {"cell": {"a": 8.012}, "sites": [["Ba", "6b", 0, 0.5, 0.5], ["Pd", "8c", 0.1268, 0.1268, 0.1268], ["Zn", "8c", 0.3078, 0.3078, 0.3078]], "relaxed_in": "r²SCAN", "starting_structure": "a calculated one from the Alexandria database"}, "values": {"mean_charges_e": {"Ba": 1.19, "Pd": -0.8, "Zn": -0.09}, "mean_basin_volumes_Å3": {"Ba": 27.7, "Pd": 23.4, "Zn": 20.1}}, "ground_state": {"method": "r²SCAN", "program": "our DFT code", "energy_above_hull_meV_per_atom": 46, "magnetic_order": "none"}, "run_times": {"this_property": ["Our DFT code, r²SCAN single point with Bader charges (11 atoms, 7×7×7 k-mesh): 27 s on 4 vCPUs (AMD EPYC)."]}}